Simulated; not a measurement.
{"formula": "Zr6RuTe2", "space_group": "P-62m", "property": "electric field gradients and quadrupole couplings", "method": {"name": "r²SCAN", "program": "dft", "known_error": "In our tests on 74 crystals, 83 quadrupole couplings of various elements lay typically 10% from the measured ones, and within 25% four times in five, though small ones can be far off."}, "notes": ["The gradients are for atoms at rest. Vzz is the tensor's principal value of largest size. A coupling is the size of eQVzz/h, for the isotope's tabulated quadrupole moment Q (Stone, IAEA, INDC(NDS)-0833, 2021). A site's number counts its element's sites in the structure's order.", "Spin–orbit coupling is left out, which can move the gradients at and beside Te. In our tests it moved some heavy elements' by next to nothing, and Bi's in Bi₂Se₃ by over half."], "caution": "Some of these results are doubtful; see the notes after them.", "values": {"sites": {"Zr1": {"Vzz_1e21_V_per_m2": -7.76, "asymmetry": 0.85, "isotope": "91Zr", "quadrupole_coupling_size_MHz": 33.0, "highest_NQR_line_MHz": 8.95}, "Zr2": {"Vzz_1e21_V_per_m2": -7.34, "asymmetry": 0.27, "isotope": "91Zr", "quadrupole_coupling_size_MHz": 31.2, "highest_NQR_line_MHz": 9.24}, "Ru": {"Vzz_1e21_V_per_m2": 18.4, "asymmetry": 0.0, "Vzz_axis": "along c", "isotope": "101Ru", "quadrupole_coupling_size_MHz": 204, "highest_NQR_line_MHz": 61.3}, "Te": {"Vzz_1e21_V_per_m2": -8.85, "asymmetry": 0.0}}}, "structure": {"cell": {"a": 7.881, "c": 3.629}, "sites": [["Zr", "3f", 0.4064, 0, 0], ["Zr", "3g", 0.7531, 0, 0.5], ["Ru", "1a", 0, 0, 0], ["Te", "2d", "1/3", "2/3", 0.5]], "relaxed_in": "r²SCAN", "starting_structure": "a calculated one from the Materials Cloud three-dimensional crystals database, as copied in the data set Massive Atomic Diversity"}, "ground_state": {"method": "r²SCAN", "program": "dft", "energy_above_hull_meV_per_atom": 1, "magnetic_order": "none"}, "notes_on_the_results": {"notes": ["By Löwdin's projections, Ru's d orbitals hold 7.37 electrons, and dxy + dx²−y² − (dxz + dyz)/2 − dz² is +0.07, with z along the axis of Vzz. These counts move charge from anions to cations, so they compare only between sites with like neighbours, and to about 0.03 electron. A positive imbalance makes Vzz more positive, but uneven p orbitals, which aren't counted, often outweigh it.", "At Zr1, Zr2 and Te, a coarser mesh of k-points may change the gradient by up to a quarter, or by 0.04 × 10²¹ V/m² where it is small.", "Where the asymmetry is near 1, Vzz's sign and axis say little."]}, "run_times": {"this_property": ["r²SCAN single point with electric field gradients (9 atoms, 2,783 k-points): 14 s on 16 vCPUs (AMD EPYC).", "r²SCAN single point with electric field gradients (9 atoms, 1,152 k-points): 56 s on 4 vCPUs (Intel Xeon).", "r²SCAN single point (9 atoms, 686 k-points): 58 s on 4 vCPUs (Intel Xeon).", "Together these used 11 vCPU-minutes."]}}